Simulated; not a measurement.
{"formula": "MoRh5In4", "space_group": "P4/mmm", "property": "optical response and colour of a metal", "method": {"name": "r²SCAN", "program": "dft", "known_error": "In our tests on 21 metals, its reflectance near 633 nm missed the measured one by 4 percentage points in the median, but by 19 to 28 in copper, TiN and AuAl₂, and in an earlier test by 38 in VN."}, "notes": ["The spectrum is that of independent particles, without local fields or spin–orbit coupling. The free electrons' damping isn't calculated, but taken as 0.1 eV. The transitions between bands are smeared by 0.1 eV, and their lifetimes, which would smooth peaks and dips, are left out.", "A reflectance is a flat surface's at normal incidence, and the colour is that of its mirror reflection in daylight. They and ε are means over polarisations. The film is free-standing and has that mean ε, and the sunlight is AM1.5G. The sphere is far smaller than the wavelength, and a value for a range is a mean over photon energy.", "The lowest plasmon is taken as the first energy at which ε₁ rises through zero with an ε₂ under 2, or under 5 if that zero is sharp. The strongest peak of energy loss can lie far higher. Over 8 eV ε₁ often grazes zero, so the plasmon can be many eV wide, and another zero could have counted. Its energy hasn't been tested against measurement."], "structure": {"cell": {"a": 2.998, "c": 17.859}, "sites": [["Mo", "1a", 0, 0, 0], ["Rh", "1d", 0.5, 0.5, 0.5], ["Rh", "2h", 0.5, 0.5, 0.0964], ["Rh", "2h", 0.5, 0.5, 0.3003], ["In", "2g", 0, 0, 0.2], ["In", "2g", 0, 0, 0.4002]], "relaxed_in": "r²SCAN", "starting_structure": "a calculated one from the Alexandria database"}, "values": {"unscreened_plasma_energy_of_free_electrons_eV": 4.81, "least_unscreened_plasma_energy_over_polarisations_eV": 4.67, "polarisation_of_plasmon_and_onset": "none, as they are those of the mean ε", "lowest_plasmon_eV": 12.95, "interband_onset_eV": null, "reflectance_percent": {"450 nm": 48, "550 nm": 54, "633 nm": 56, "650 nm": 57}, "permittivity_at_633_nm": {"ε1": -1.6, "ε2": 20}, "interband_ε2": {"0.5 eV": 75, "0.75 eV": 44, "1 eV": 31, "1.25 eV": 25, "1.5 eV": 22, "2 eV": 20, "3 eV": 14, "5 eV": 7.6}, "plasmonic_quality_−ε1/ε2_at_633_nm": 0.08, "colour_CIELAB": {"L*": 78, "a*": 0, "b*": 6, "C*": 6}, "sunlight_absorbed_by_an_opaque_piece_percent": 39, "daylight_through_a_10_nm_film_percent": 24, "width_of_hyperbolic_range_eV": 0.0, "absorption_of_a_small_sphere_in_water_um2_per_um3": {"400 to 700 nm": 16, "700 to 1350 nm": 4.7}, "mean_interband_ε2_from_800_to_2500_nm": 36}, "ground_state": {"method": "r²SCAN", "program": "dft", "energy_above_hull_meV_per_atom": 66, "magnetic_order": "none"}, "notes_on_the_results": {"notes": ["The free electrons' plasma energy is 4.81 eV (4.7 across c and 5.1 along c). The mean ε₁ first rises through zero at 2.81 eV, but with an ε₂ of 13 that is too damped to count as a plasmon. The lowest zero that is sharp, or has little loss, is the plasmon at 12.95 eV.", "The mean ε₂ of the transitions between bands is already over 1 at 0.3 eV, the lowest energy that is looked at, so no onset is given. A clear window, in which it stays under 1 just above the plasmon, is looked for only where the plasmon lies under 5 eV.", "At 633 nm, by axis, ε is 0.16 + 24i across c and −5.1 + 12i along c.", "The absorption of a small sphere of it in water has no strong, clear peak between 0.5 and 5 eV, but rises to 54 μm² per μm³ by 5 eV. The sphere's plasmon needs ε₁ near −3.5 and a small ε₂.", "From 4.50 eV to 5.62 eV, ε₁ is negative for one polarisation and positive for another, and that is the widest of several such stretches. But to count as hyperbolic it has to be larger in size than ε₂ in both, and no such range is 0.05 eV wide. Within that stretch it comes nearest at 5.16 eV, where ε is 2.1 + 7.5i across c and −2.1 + 7.2i along c."]}, "run_times": {"this_property": ["r²SCAN single point with independent-particle optics (10 atoms, 400 k-points, 157 bands, k·p interpolation between the k-points): 3.5 min on 4 vCPUs (Intel Xeon)."]}}